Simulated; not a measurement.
{"formula": "Cu3Au3Zn", "space_group": "P6_3/m", "property": "Mössbauer parameters", "of": {"nucleus": "197Au"}, "method": {"name": "r²SCAN", "program": "dft", "known_error": "Those of linear gold(I) were 11 to 38% too small, and those of square-planar gold(III) up to 1.9 mm/s off, most of all where the measured one is near zero."}, "notes": ["Spin–orbit coupling is left out, which can move the gradients at and beside Au. In our tests it moved some heavy elements' by next to nothing, and Bi's in Bi₂Se₃ by over half."], "values": {"sites": {"Au": {"isomer_shift_mm_per_s": null, "quadrupole_splitting_mm_per_s": -0.49, "Vzz_1e21_V_per_m2": -4.52, "asymmetry": 0.39, "Vzz_axis": "at right angles to c"}}}, "structure": {"cell": {"a": 7.301, "c": 4.391}, "sites": [["Cu", "6h", 0.0449, 0.2205, 0.25], ["Au", "6h", 0.4525, 0.3622, 0.25], ["Zn", "2c", "1/3", "2/3", 0.25]], "relaxed_in": "r²SCAN", "starting_structure": "a calculated one from the Alexandria database"}, "ground_state": {"method": "r²SCAN", "program": "dft", "energy_above_hull_meV_per_atom": 17, "magnetic_order": "none"}, "notes_on_the_results": {"notes": ["The parameters are for atoms at rest. Velocities are for the γ ray of 77.3 keV. The splitting has the sign of eQVzz, for the ground level's tabulated quadrupole moment Q of +547 mb (Stone, IAEA, INDC(NDS)-0833, 2021).", "At Au the isomer shift comes out as +1.74 mm/s.", "At Au, a coarser mesh of k-points changes the quadrupole splitting by 0.05 mm/s.", "By Löwdin's projections in the DFT code, Au's d orbitals hold 9.77 electrons, and dxy + dx²−y² − (dxz + dyz)/2 − dz² is +0.01, with z along the axis of Vzz. These counts move charge from anions to cations, so they compare only between sites with like neighbours, and to about 0.03 electron. A positive imbalance makes Vzz more positive, but uneven p orbitals, which aren't counted, often outweigh it.", "The isomer shift is against a source in Pt, from the density at the nucleus by a straight line that is fitted to the measured shifts of 12 sites. It misses those by nearly a fifth of their range, so the shift isn't given as a value."]}, "run_times": {"this_property": ["r²SCAN single point with electric field gradients (14 atoms, 1,125 k-points): 37 s on 4 vCPUs (Intel Xeon).", "r²SCAN single point with electric field gradients on a coarser k-mesh as a check (14 atoms, 539 k-points): 24 s on 4 vCPUs (Intel Xeon).", "r²SCAN single point (14 atoms, 539 k-points): 13 s on 16 vCPUs (AMD EPYC).", "Together these used 7.5 vCPU-minutes."]}}